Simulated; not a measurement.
{"formula": "PbAlO(BO3)", "space_group": "Pnma", "property": "infrared spectrum", "method": {"name": "r²SCAN, from the harmonic vibrations at Γ and the Born charges", "program": "dft", "known_error": "In our tests of r²SCAN on 200 measured infrared and Raman lines of 41 crystals, half of the frequencies were within 1.6% and nine in ten within 7%, soft ones worst, but no intensity was compared with a measurement."}, "notes": ["By symmetry, the optical modes are 11Ag + 7B1g + 11B2g + 7B3g, seen in Raman spectra alone; 13B1u + 9B2u + 13B3u, seen in infrared spectra alone; and 10Au, seen in neither.", "Only a few kinds of bond are examined in naming a mode's motion, so it may also stretch others.", "The lines are at their harmonic, transverse frequencies. Stability away from Γ wasn't calculated. Intensities are areas, averaged over directions and for a mole of the formula as it's written. A relative one has the largest as 100, and is null where symmetry forbids the line. Brackets give the direction of the field that is absorbed. Only the main shares of the kinetic energy are given.", "The values leave out spin–orbit coupling.", "The remaining notes are on the crystal's structure and ground state.", "The gap in r²SCAN is typically 20 to 30% too narrow, by our tests.", "With spin–orbit coupling a gap in r²SCAN is usually too narrow, so it needn't be nearer the real one than the gap without."], "structure": {"cell": {"a": 7.026, "b": 5.747, "c": 8.044}, "sites": [["Pb", "4c", 0.0688, 0.25, 0.362], ["Al", "4a", 0, 0, 0], ["B", "4c", 0.271, 0.25, 0.7571], ["O", "4c", 0.1642, 0.25, 0.9005], ["O", "4c", 0.4022, 0.25, 0.3888], ["O", "8d", 0.1729, 0.5437, 0.1842]], "relaxed_in": "r²SCAN", "starting_structure": "a measured one from the Crystallography Open Database"}, "values": {"infrared_active_lines": 35, "strongest_line_cm-1": 1248, "its_intensity_km_per_mol": 1792, "total_intensity_km_per_mol": 6445, "highest_polar_longitudinal_frequency_cm-1": 1361, "lines": [{"frequency_cm-1": 58, "symmetry": "Ag", "relative_intensity": null, "raman_active": true, "kinetic_energy": "Pb 97%"}, {"frequency_cm-1": 63, "symmetry": "Au", "relative_intensity": null, "raman_active": false, "kinetic_energy": "Pb 96%"}, {"frequency_cm-1": 80, "symmetry": "B1g", "relative_intensity": null, "raman_active": true, "kinetic_energy": "Pb 97%"}, {"frequency_cm-1": 81, "symmetry": "B3g", "relative_intensity": null, "raman_active": true, "kinetic_energy": "Pb 98%"}, {"frequency_cm-1": 88, "symmetry": "B3u (∥ a)", "relative_intensity": 1, "raman_active": false, "kinetic_energy": "Pb 87%"}, {"frequency_cm-1": 93, "symmetry": "B1u (∥ c)", "relative_intensity": 0, "raman_active": false, "kinetic_energy": "Pb 96%"}, {"frequency_cm-1": 104, "symmetry": "B2g", "relative_intensity": null, "raman_active": true, "kinetic_energy": "Pb 92%"}, {"frequency_cm-1": 106, "symmetry": "B2u (∥ b)", "relative_intensity": 0, "raman_active": false, "kinetic_energy": "O 40%, Al 29%, Pb 26%"}, {"frequency_cm-1": 106, "symmetry": "Ag", "relative_intensity": null, "raman_active": true, "kinetic_energy": "Pb 80%, O 17%"}, {"frequency_cm-1": 118, "symmetry": "B3u (∥ a)", "relative_intensity": 8, "raman_active": false, "kinetic_energy": "O 40%, Pb 37%, Al 16%"}, {"frequency_cm-1": 120, "symmetry": "B2g", "relative_intensity": null, "raman_active": true, "kinetic_energy": "Pb 98%"}, {"frequency_cm-1": 178, "symmetry": "Au", "relative_intensity": null, "raman_active": false, "kinetic_energy": "Al 64%, O 35%"}, {"frequency_cm-1": 178, "symmetry": "B1u (∥ c)", "relative_intensity": 2, "raman_active": false, "kinetic_energy": "O 62%, Al 19%"}, {"frequency_cm-1": 179, "symmetry": "Ag", "relative_intensity": null, "raman_active": true, "kinetic_energy": "O 64%, Pb 22%", "motion": "shifts BO₃ groups"}, {"frequency_cm-1": 203, "symmetry": "B1u (∥ c)", "relative_intensity": 3, "raman_active": false, "kinetic_energy": "O 52%, Al 24%, Pb 16%"}, {"frequency_cm-1": 204, "symmetry": "Au", "relative_intensity": null, "raman_active": false, "kinetic_energy": "O 57%, Al 41%"}, {"frequency_cm-1": 214, "symmetry": "B2u (∥ b)", "relative_intensity": 5, "raman_active": false, "kinetic_energy": "O 70%, Al 25%", "motion": "turns BO₃ groups"}, {"frequency_cm-1": 217, "symmetry": "B2g", "relative_intensity": null, "raman_active": true, "kinetic_energy": "O 90%", "motion": "turns BO₃ groups"}, {"frequency_cm-1": 230, "symmetry": "B1g", "relative_intensity": null, "raman_active": true, "kinetic_energy": "O 92%", "motion": "turns BO₃ groups"}, {"frequency_cm-1": 232, "symmetry": "B3g", "relative_intensity": null, "raman_active": true, "kinetic_energy": "O 94%", "motion": "turns BO₃ groups"}, {"frequency_cm-1": 238, "symmetry": "B2u (∥ b)", "relative_intensity": 9, "raman_active": false, "kinetic_energy": "Al 68%, O 28%", "motion": "stretches Al–O"}, {"frequency_cm-1": 275, "symmetry": "B3u (∥ a)", "relative_intensity": 0, "raman_active": false, "kinetic_energy": "O 76%, B 15%", "motion": "shifts BO₃ groups"}, {"frequency_cm-1": 294, "symmetry": "Au", "relative_intensity": null, "raman_active": false, "kinetic_energy": "O 63%, Al 31%"}, {"frequency_cm-1": 297, "symmetry": "B3g", "relative_intensity": null, "raman_active": true, "kinetic_energy": "O 91%"}, {"frequency_cm-1": 311, "symmetry": "Au", "relative_intensity": null, "raman_active": false, "kinetic_energy": "O 54%, Al 35%"}, {"frequency_cm-1": 317, "symmetry": "B2g", "relative_intensity": null, "raman_active": true, "kinetic_energy": "O 81%, B 18%", "motion": "shifts BO₃ groups"}, {"frequency_cm-1": 317, "symmetry": "B1g", "relative_intensity": null, "raman_active": true, "kinetic_energy": "O 90%"}, {"frequency_cm-1": 319, "symmetry": "B3u (∥ a)", "relative_intensity": 0, "raman_active": false, "kinetic_energy": "O 72%, Al 24%", "motion": "turns BO₃ groups"}, {"frequency_cm-1": 319, "symmetry": "B1u (∥ c)", "relative_intensity": 0, "raman_active": false, "kinetic_energy": "O 72%, B 17%", "motion": "shifts BO₃ groups"}, {"frequency_cm-1": 330, "symmetry": "Ag", "relative_intensity": null, "raman_active": true, "kinetic_energy": "O 85%", "motion": "shifts BO₃ groups"}, {"frequency_cm-1": 339, "symmetry": "B2u (∥ b)", "relative_intensity": 6, "raman_active": false, "kinetic_energy": "Al 72%, O 26%"}, {"frequency_cm-1": 353, "symmetry": "Ag", "relative_intensity": null, "raman_active": true, "kinetic_energy": "O 95%", "motion": "turns BO₃ groups"}, {"frequency_cm-1": 363, "symmetry": "Au", "relative_intensity": null, "raman_active": false, "kinetic_energy": "Al 52%, O 44%"}, {"frequency_cm-1": 369, "symmetry": "B2g", "relative_intensity": null, "raman_active": true, "kinetic_energy": "O 82%, B 18%", "motion": "shifts BO₃ groups"}, {"frequency_cm-1": 375, "symmetry": "B3g", "relative_intensity": null, "raman_active": true, "kinetic_energy": "O 96%", "motion": "turns BO₃ groups"}, {"frequency_cm-1": 381, "symmetry": "B3u (∥ a)", "relative_intensity": 8, "raman_active": false, "kinetic_energy": "O 73%, Al 25%"}, {"frequency_cm-1": 395, "symmetry": "B2u (∥ b)", "relative_intensity": 13, "raman_active": false, "kinetic_energy": "O 68%, Al 25%"}, {"frequency_cm-1": 402, "symmetry": "B1u (∥ c)", "relative_intensity": 7, "raman_active": false, "kinetic_energy": "O 62%, Al 35%"}, {"frequency_cm-1": 410, "symmetry": "B1g", "relative_intensity": null, "raman_active": true, "kinetic_energy": "O 99%", "motion": "turns BO₃ groups"}, {"frequency_cm-1": 418, "symmetry": "B3u (∥ a)", "relative_intensity": 26, "raman_active": false, "kinetic_energy": "Al 70%, O 27%", "motion": "stretches Al–O"}, {"frequency_cm-1": 426, "symmetry": "Ag", "relative_intensity": null, "raman_active": true, "kinetic_energy": "O 99%"}, {"frequency_cm-1": 430, "symmetry": "B2u (∥ b)", "relative_intensity": 2, "raman_active": false, "kinetic_energy": "O 70%, Al 29%", "motion": "turns BO₃ groups"}, {"frequency_cm-1": 431, "symmetry": "Au", "relative_intensity": null, "raman_active": false, "kinetic_energy": "O 68%, Al 32%", "motion": "turns BO₃ groups"}, {"frequency_cm-1": 438, "symmetry": "B1u (∥ c)", "relative_intensity": 34, "raman_active": false, "kinetic_energy": "Al 69%, O 30%", "motion": "stretches Al–O"}, {"frequency_cm-1": 482, "symmetry": "B2g", "relative_intensity": null, "raman_active": true, "kinetic_energy": "O 95%"}, {"frequency_cm-1": 497, "symmetry": "B3u (∥ a)", "relative_intensity": 11, "raman_active": false, "kinetic_energy": "O 78%, Al 17%"}, {"frequency_cm-1": 497, "symmetry": "B1u (∥ c)", "relative_intensity": 0, "raman_active": false, "kinetic_energy": "O 63%, Al 27%"}, {"frequency_cm-1": 516, "symmetry": "B3u (∥ a)", "relative_intensity": 0, "raman_active": false, "kinetic_energy": "Al 72%, O 27%", "motion": "stretches Al–O"}, {"frequency_cm-1": 535, "symmetry": "Ag", "relative_intensity": null, "raman_active": true, "kinetic_energy": "O 99%"}, {"frequency_cm-1": 540, "symmetry": "B3g", "relative_intensity": null, "raman_active": true, "kinetic_energy": "O 98%", "motion": "stretches Al–O"}, {"frequency_cm-1": 543, "symmetry": "B1u (∥ c)", "relative_intensity": 10, "raman_active": false, "kinetic_energy": "O 61%, Al 39%"}, {"frequency_cm-1": 576, "symmetry": "B2g", "relative_intensity": null, "raman_active": true, "kinetic_energy": "O 95%"}, {"frequency_cm-1": 604, "symmetry": "B1g", "relative_intensity": null, "raman_active": true, "kinetic_energy": "O 97%", "motion": "stretches Al–O"}, {"frequency_cm-1": 646, "symmetry": "B1g", "relative_intensity": null, "raman_active": true, "kinetic_energy": "O 93%", "motion": "bends BO₃ groups"}, {"frequency_cm-1": 652, "symmetry": "Au", "relative_intensity": null, "raman_active": false, "kinetic_energy": "O 71%, Al 25%", "motion": "bends BO₃ groups"}, {"frequency_cm-1": 655, "symmetry": "B1u (∥ c)", "relative_intensity": 1, "raman_active": false, "kinetic_energy": "O 89%", "motion": "bends BO₃ groups"}, {"frequency_cm-1": 667, "symmetry": "B3u (∥ a)", "relative_intensity": 4, "raman_active": false, "kinetic_energy": "O 75%, B 23%", "motion": "bends BO₃ groups"}, {"frequency_cm-1": 668, "symmetry": "B2g", "relative_intensity": null, "raman_active": true, "kinetic_energy": "O 89%", "motion": "bends BO₃ groups"}, {"frequency_cm-1": 670, "symmetry": "B2u (∥ b)", "relative_intensity": 6, "raman_active": false, "kinetic_energy": "O 84%", "motion": "bends BO₃ groups"}, {"frequency_cm-1": 675, "symmetry": "Ag", "relative_intensity": null, "raman_active": true, "kinetic_energy": "O 74%, B 25%", "motion": "bends BO₃ groups"}, {"frequency_cm-1": 679, "symmetry": "B1u (∥ c)", "relative_intensity": 11, "raman_active": false, "kinetic_energy": "Al 58%, O 41%", "motion": "stretches Al–O"}, {"frequency_cm-1": 686, "symmetry": "B2u (∥ b)", "relative_intensity": 16, "raman_active": false, "kinetic_energy": "O 68%, Al 32%", "motion": "stretches Al–O"}, {"frequency_cm-1": 704, "symmetry": "B3g", "relative_intensity": null, "raman_active": true, "kinetic_energy": "O 93%", "motion": "bends BO₃ groups"}, {"frequency_cm-1": 706, "symmetry": "Au", "relative_intensity": null, "raman_active": false, "kinetic_energy": "O 79%, Al 18%", "motion": "stretches Al–O"}, {"frequency_cm-1": 711, "symmetry": "B3u (∥ a)", "relative_intensity": 0, "raman_active": false, "kinetic_energy": "B 44%, O 31%, Al 24%", "motion": "bends BO₃ groups"}, {"frequency_cm-1": 716, "symmetry": "Ag", "relative_intensity": null, "raman_active": true, "kinetic_energy": "B 62%, O 37%", "motion": "bends BO₃ groups"}, {"frequency_cm-1": 726, "symmetry": "B3u (∥ a)", "relative_intensity": 10, "raman_active": false, "kinetic_energy": "O 45%, Al 32%, B 23%", "motion": "bends BO₃ groups"}, {"frequency_cm-1": 733, "symmetry": "B1u (∥ c)", "relative_intensity": 6, "raman_active": false, "kinetic_energy": "B 78%, O 21%", "motion": "bends BO₃ groups"}, {"frequency_cm-1": 744, "symmetry": "B2g", "relative_intensity": null, "raman_active": true, "kinetic_energy": "B 71%, O 29%", "motion": "bends BO₃ groups"}, {"frequency_cm-1": 951, "symmetry": "B2g", "relative_intensity": null, "raman_active": true, "kinetic_energy": "O 100%", "motion": "stretches B–O symmetrically"}, {"frequency_cm-1": 961, "symmetry": "B3u (∥ a)", "relative_intensity": 0, "raman_active": false, "kinetic_energy": "O 98%", "motion": "stretches B–O symmetrically"}, {"frequency_cm-1": 968, "symmetry": "Ag", "relative_intensity": null, "raman_active": true, "kinetic_energy": "O 100%", "motion": "stretches B–O symmetrically"}, {"frequency_cm-1": 970, "symmetry": "B1u (∥ c)", "relative_intensity": 0, "raman_active": false, "kinetic_energy": "O 99%", "motion": "stretches B–O symmetrically"}, {"frequency_cm-1": 1238, "symmetry": "Au", "relative_intensity": null, "raman_active": false, "kinetic_energy": "B 74%, O 26%", "motion": "stretches B–O antisymmetrically"}, {"frequency_cm-1": 1244, "symmetry": "B3g", "relative_intensity": null, "raman_active": true, "kinetic_energy": "B 74%, O 26%", "motion": "stretches B–O antisymmetrically"}, {"frequency_cm-1": 1245, "symmetry": "B1g", "relative_intensity": null, "raman_active": true, "kinetic_energy": "B 74%, O 26%", "motion": "stretches B–O antisymmetrically"}, {"frequency_cm-1": 1248, "symmetry": "B2u (∥ b)", "relative_intensity": 100, "raman_active": false, "kinetic_energy": "B 75%, O 25%", "motion": "stretches B–O antisymmetrically"}, {"frequency_cm-1": 1250, "symmetry": "Ag", "relative_intensity": null, "raman_active": true, "kinetic_energy": "B 75%, O 25%", "motion": "stretches B–O antisymmetrically"}, {"frequency_cm-1": 1289, "symmetry": "B3u (∥ a)", "relative_intensity": 23, "raman_active": false, "kinetic_energy": "B 71%, O 28%", "motion": "stretches B–O antisymmetrically"}, {"frequency_cm-1": 1293, "symmetry": "B1u (∥ c)", "relative_intensity": 33, "raman_active": false, "kinetic_energy": "B 74%, O 24%", "motion": "stretches B–O antisymmetrically"}, {"frequency_cm-1": 1344, "symmetry": "B2g", "relative_intensity": null, "raman_active": true, "kinetic_energy": "B 70%, O 29%", "motion": "stretches B–O antisymmetrically"}]}, "ground_state": {"method": "r²SCAN", "program": "dft", "energy_above_hull_meV_per_atom": 0, "magnetic_order": "none"}, "notes_on_the_results": {"notes": ["The Born charges, as means over directions and each element's atoms, are 3.00 for Pb, 3.12 for Al, 2.23 for B and −2.09 for O. A line's dipole needn't follow from the mean Born charges, since their principal values run from 0.61 to 3.44 for B and from −3.05 to −1.24 for O."]}, "run_times": {"this_property": ["r²SCAN DFPT Γ-point phonons, permittivity and Born charges with their ground state (28 atoms, 36 k-points, further k-points of its own for the field's response): 54 s on 16 vCPUs (AMD EPYC)."]}}